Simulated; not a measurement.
{"formula": "InVO4", "space_group": "Cmcm", "property": "relaxed structure and ground state", "method": {"name": "B3LYP", "program": "dft", "in_general": "The crystal is relaxed with density functional theory in a plane-wave PAW code, using B3LYP, a hybrid functional that was fitted to molecules, with a fifth of exact exchange, with spin. DFT starts from a learned potential's guess (PET-MAD or PET-OMat) where that lies near the starting structure, and from the starting structure too where the guess goes far. A few collinear magnetic orders are tried wherever a moment survives, and the relaxation keeps the starting symmetry unless such an order lowers it. All this is at 0 K, for perfectly ordered crystals, without zero-point energy, spin–orbit coupling, a Hubbard U or long-range dispersion forces. Here r²SCAN relaxes each crystal first and searches its magnetic orders. B3LYP then relaxes it again on a coarser k-mesh, and its energy is corrected to the usual mesh by the change that r²SCAN shows between the two. In HSE06, where we tested it, that leaves an error of about 2 meV per atom in an insulator, and up to 20 in a metal. Where both functionals give a crystal no moments and a gap of over 0.15 eV, and r²SCAN shows that the coarser mesh displaces its structure, that is corrected in the same way."}, "values": {"volume_Å3_per_atom": 14.05, "density_g_per_cm3": 4.53, "band_gap_eV": 4.94, "least_direct_gap_eV": 4.97, "magnetic_order": "none"}, "structure": {"cell": {"a": 5.759, "b": 8.695, "c": 6.734}, "sites": [["In", "4a", 0, 0, 0], ["V", "4c", 0, 0.3554, 0.25], ["O", "8f", 0, 0.2442, 0.051], ["O", "8g", 0.2433, 0.9691, 0.25]], "relaxed_in": "B3LYP", "starting_structure": "a measured one from the Crystallography Open Database", "before_relaxation": {"space_group": "Cmcm", "cell": {"a": 5.765, "b": 8.542, "c": 6.592}, "sites": [["In", "4a", 0, 0, 0], ["V", "4c", 0, 0.3626, 0.25], ["O", "8f", 0, 0.2503, 0.0434], ["O", "8g", 0.2407, 0.9787, 0.25]]}}, "measured": ["Measured at an unlisted temperature: a = 5.765 Å, b = 8.542 Å and c = 6.592 Å (Touboul and Tolédano, Acta Crystallographica B 36, 240, 1980; COD 2106117). The relaxed volume is 3.9% larger. In the measured cell, the relaxed fractional coordinates put every atom within 0.09 Å of its measured place."], "notes_on_the_results": {"notes": ["Relaxed InVO₄: space group Cmcm, 12 atoms in the primitive cell, 14.05 Å³ per atom, 4.53 g/cm³", "Neighbours: In has 6 O (2 at 2.15 and 4 at 2.21 Å) [InO₆ octahedron, angles 79 to 101°]. V has 4 O (2 at 1.65 and 2 at 1.78 Å) [VO₄ tetrahedron]. O1 has 1 V at 1.65 Å and 1 In at 2.15 Å (V–O–In 135°). O2 has 1 V at 1.78 Å and 2 In at 2.21 Å. The shortest In–In distance is 3.37 Å and In–V 3.52 Å.", "Formation energy: −2.268 eV per atom, from tetragonal In (space group I4/mmm), bcc V (space group Im-3m) and O₂ molecules.", "Magnetism: no moments.", "r²SCAN had relaxed the crystal to 13.56 Å³ per atom.", "Band gap (B3LYP): 4.94 eV, indirect, from the zone-boundary point k = (0, 1, 0) to a point near k = (0.28, 1, 0). The least direct gap is 4.97 eV, at the zone-boundary point k = (0, 1, 0). On this structure r²SCAN's gap is 3.58 eV, from Γ to a point near k = (0.28, 1, 0), and its least direct gap is 3.61 eV. Here k is in the reciprocal axes of the conventional cell."]}, "run_times": {"this_calculation": ["r²SCAN single point, 4 runs (12 atoms): from 6 s (60 k-points, spin-polarised) to 14 s (240 k-points) on 4 vCPUs, summing to 39 s.", "r²SCAN relaxation (12 atoms, 60 k-points, 9 steps): 12 s on 4 vCPUs (AMD EPYC 9R45).", "B3LYP relaxation (12 atoms, 3×3×3 k-mesh, 6 steps): 32 s on 16 vCPUs (AMD EPYC).", "r²SCAN single point with band energies, 2 runs (12 atoms, 60 k-points): 8 s (bands at 16 k-points) and 21 s (bands at 78 k-points) on 4 vCPUs (Intel Xeon).", "B3LYP single point with band energies (12 atoms, 45 k-points, bands at 2 k-points): 12 s on 16 vCPUs (Intel Xeon).", "Together these used 17 vCPU-minutes."]}}